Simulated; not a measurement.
{"series": "HfO2 with 2 Y on cation sites and 2 X on cation sites, in a cell of 32 formula units, stress-free", "what_changes": "the element X", "about": "These values are gathered from the members' own records, and the series may have further members that aren't given here. A pair of members is compared in the methods that have both. The methods disagree on it if two put it in opposite orders, each by more than any stated margin, and it's otherwise too close to tell if one is within that margin. Signs are counted likewise. A percentage is null where the mean size is within the margin. Agreement between methods doesn't show that they're right.", "quantities": [{"quantity": "the monoclinic (P2₁/c) phase's energy over the polar phase's, in meV per formula unit", "methods_and_checks": ["DFT, from structures that the learned potential PET-MAD proposed. Each semilocal functional has its own relaxations, and any other method is a single point on those of r²SCAN+rVV10. The nearest checks against measurements follow, for r²SCAN+rVV10. The tetragonal phase's energy over the monoclinic's at 0 K, against the heats of that change in hot HfO2 and ZrO2: 28% too high on 2 values (mark 30%); the change is 98% off. This missed our marks. Whether the dopants with which one lab found a high remanent polarisation (Y, La, Sr, Ba, Nd, Sm and Er) favour polar over monoclinic HfO2, at 6.25%, more than those with a low one (Al, Ga, In, Mg, Co and Ni): 42 of 42 pairs go the right way. This met our marks. The order within either group wasn't tested. Which way HfO2's phases move with more Y, Sr, Ba, Mg or Ce, against experiment: 5 of 6 go the right way. This met our marks. The wrong one is Mg's."], "members": [{"member": "Nb", "r²SCAN+rVV10": -35.9, "r²SCAN": -52.8, "PBEsol": -52.9, "LDA": -41.6, "HSE06": -61.0}, {"member": "Ta", "r²SCAN+rVV10": -36.8, "r²SCAN": -53.9, "PBEsol": -53.7, "LDA": -42.3, "HSE06": -62.1}, {"member": "V", "r²SCAN+rVV10": -35.7, "r²SCAN": -50.3, "PBEsol": -50.2, "LDA": -41.1, "HSE06": -59.3}, {"member": "P", "r²SCAN+rVV10": -46.4, "r²SCAN": -60.1, "PBEsol": -59.9, "LDA": -51.4, "HSE06": -69.8}], "agreement": {"margin": 2.0, "all methods": {"on_each_member's_sign": {"agree": 4, "disagree": 0}, "on_each_pair's_order": {"agree": 3, "disagree": 0, "too_close_to_tell": 3}}, "r²SCAN against r²SCAN+rVV10": {"on_each_member's_sign": {"agree": 4, "disagree": 0}, "on_each_pair's_order": {"agree": 3, "disagree": 0, "too_close_to_tell": 3}, "mean_difference": -15.6, "mean_absolute_difference_as_percent_of_the_mean_size": 40.2, "mean_absolute_difference_in_changes_between_members_as_percent_of_their_mean_size": 37.9}, "PBEsol against r²SCAN+rVV10": {"on_each_member's_sign": {"agree": 4, "disagree": 0}, "on_each_pair's_order": {"agree": 3, "disagree": 0, "too_close_to_tell": 3}, "mean_difference": -15.5, "mean_absolute_difference_as_percent_of_the_mean_size": 40.0, "mean_absolute_difference_in_changes_between_members_as_percent_of_their_mean_size": 39.1}, "LDA against r²SCAN+rVV10": {"on_each_member's_sign": {"agree": 4, "disagree": 0}, "on_each_pair's_order": {"agree": 3, "disagree": 0, "too_close_to_tell": 3}, "mean_difference": -5.4, "mean_absolute_difference_as_percent_of_the_mean_size": 14.0, "mean_absolute_difference_in_changes_between_members_as_percent_of_their_mean_size": 6.7}, "HSE06 against r²SCAN+rVV10": {"on_each_member's_sign": {"agree": 4, "disagree": 0}, "on_each_pair's_order": {"agree": 3, "disagree": 0, "too_close_to_tell": 3}, "mean_difference": -24.4, "mean_absolute_difference_as_percent_of_the_mean_size": 62.9, "mean_absolute_difference_in_changes_between_members_as_percent_of_their_mean_size": 21.8}}}, {"quantity": "the tetragonal (P4₂/nmc) phase's energy over the polar phase's, in meV per formula unit", "methods_and_checks": ["DFT, from structures that the learned potential PET-MAD proposed. Each semilocal functional has its own relaxations, and any other method is a single point on those of r²SCAN+rVV10. The nearest checks against measurements follow, for r²SCAN+rVV10. The tetragonal phase's energy over the monoclinic's at 0 K, against the heats of that change in hot HfO2 and ZrO2: 28% too high on 2 values (mark 30%); the change is 98% off. This missed our marks. Whether the dopants with which one lab found a high remanent polarisation (Y, La, Sr, Ba, Nd, Sm and Er) favour polar over monoclinic HfO2, at 6.25%, more than those with a low one (Al, Ga, In, Mg, Co and Ni): 42 of 42 pairs go the right way. This met our marks. The order within either group wasn't tested. Which way HfO2's phases move with more Y, Sr, Ba, Mg or Ce, against experiment: 5 of 6 go the right way. This met our marks. The wrong one is Mg's."], "members": [{"member": "Nb", "r²SCAN+rVV10": 51.5, "r²SCAN": 50.4, "PBEsol": 48.4, "LDA": 43.3, "HSE06": 45.0}, {"member": "Ta", "note": "Its own record lists a doubt. The cell that is listed as tetragonal is so only on average. It has distorted with the cell's own period, and only 64% of the Hf and Zr that could have eight bonds keep them. An undistorted tetragonal phase would lie higher.", "r²SCAN+rVV10": 56.8, "r²SCAN": 55.8, "PBEsol": 53.5, "LDA": 49.1, "HSE06": 51.3}, {"member": "V", "note": "Its own record lists a doubt. The cell that is listed as tetragonal is so only on average. It has distorted with the cell's own period, and only 61% of the Hf and Zr that could have eight bonds keep them. An undistorted tetragonal phase would lie higher.", "r²SCAN+rVV10": -10.8, "r²SCAN": -9.7, "PBEsol": -7.8, "LDA": -10.8, "HSE06": -19.2}, {"member": "P", "note": "Its own record lists a doubt. The cell that is listed as tetragonal is so only on average. It has distorted with the cell's own period, and only 54% of the Hf and Zr that could have eight bonds keep them. An undistorted tetragonal phase would lie higher.", "r²SCAN+rVV10": -94.3, "r²SCAN": -86.3, "PBEsol": -86.6, "LDA": -98.2, "HSE06": -87.2}], "agreement": {"margin": 2.0, "all methods": {"on_each_member's_sign": {"agree": 4, "disagree": 0}, "on_each_pair's_order": {"agree": 6, "disagree": 0}}, "r²SCAN against r²SCAN+rVV10": {"on_each_member's_sign": {"agree": 4, "disagree": 0}, "on_each_pair's_order": {"agree": 6, "disagree": 0}, "mean_difference": 1.75, "mean_absolute_difference_as_percent_of_the_mean_size": 5.2, "mean_absolute_difference_in_changes_between_members_as_percent_of_their_mean_size": 5.7}, "PBEsol against r²SCAN+rVV10": {"on_each_member's_sign": {"agree": 4, "disagree": 0}, "on_each_pair's_order": {"agree": 6, "disagree": 0}, "mean_difference": 1.08, "mean_absolute_difference_as_percent_of_the_mean_size": 8.0, "mean_absolute_difference_in_changes_between_members_as_percent_of_their_mean_size": 7.6}, "LDA against r²SCAN+rVV10": {"on_each_member's_sign": {"agree": 4, "disagree": 0}, "on_each_pair's_order": {"agree": 6, "disagree": 0}, "mean_difference": -4.95, "mean_absolute_difference_as_percent_of_the_mean_size": 9.3, "mean_absolute_difference_in_changes_between_members_as_percent_of_their_mean_size": 5.5}, "HSE06 against r²SCAN+rVV10": {"on_each_member's_sign": {"agree": 4, "disagree": 0}, "on_each_pair's_order": {"agree": 6, "disagree": 0}, "mean_difference": -3.33, "mean_absolute_difference_as_percent_of_the_mean_size": 12.9, "mean_absolute_difference_in_changes_between_members_as_percent_of_their_mean_size": 9.2}}}, {"quantity": "the polar phase's gap, in eV", "methods_and_checks": ["DFT, from structures that the learned potential PET-MAD proposed. Each semilocal functional has its own relaxations, and any other method is a single point on those of r²SCAN+rVV10. The gap counts a defect's level. The nearest checks against measurements follow. The HSE06 gap, against a film of Hf0.5Zr0.5O2: 6% too high on 1 value (mark 10%). This met our marks."], "members": [{"member": "Nb", "r²SCAN+rVV10": 3.55, "r²SCAN": 3.55, "PBEsol": 3.13, "LDA": 3.16, "HSE06": 4.66}, {"member": "Ta", "r²SCAN+rVV10": 4.24, "r²SCAN": 4.24, "PBEsol": 3.73, "LDA": 3.73, "HSE06": 5.39}, {"member": "V", "r²SCAN+rVV10": 1.94, "r²SCAN": 2.08, "PBEsol": 1.67, "LDA": 1.61, "HSE06": 3.11}, {"member": "P", "r²SCAN+rVV10": 4.73, "r²SCAN": 4.78, "PBEsol": 4.18, "LDA": 4.09, "HSE06": 5.9}], "agreement": {"margin": 0.03, "all methods": {"on_each_member's_sign": {"agree": 4, "disagree": 0}, "on_each_pair's_order": {"agree": 6, "disagree": 0}}, "r²SCAN against r²SCAN+rVV10": {"on_each_member's_sign": {"agree": 4, "disagree": 0}, "on_each_pair's_order": {"agree": 6, "disagree": 0}, "mean_difference": 0.0475, "mean_absolute_difference_as_percent_of_the_mean_size": 1.3, "mean_absolute_difference_in_changes_between_members_as_percent_of_their_mean_size": 5.2}, "PBEsol against r²SCAN+rVV10": {"on_each_member's_sign": {"agree": 4, "disagree": 0}, "on_each_pair's_order": {"agree": 6, "disagree": 0}, "mean_difference": -0.438, "mean_absolute_difference_as_percent_of_the_mean_size": 12.1, "mean_absolute_difference_in_changes_between_members_as_percent_of_their_mean_size": 10.3}, "LDA against r²SCAN+rVV10": {"on_each_member's_sign": {"agree": 4, "disagree": 0}, "on_each_pair's_order": {"agree": 6, "disagree": 0}, "mean_difference": -0.468, "mean_absolute_difference_as_percent_of_the_mean_size": 12.9, "mean_absolute_difference_in_changes_between_members_as_percent_of_their_mean_size": 11.6}, "HSE06 against r²SCAN+rVV10": {"on_each_member's_sign": {"agree": 4, "disagree": 0}, "on_each_pair's_order": {"agree": 6, "disagree": 0}, "mean_difference": 1.15, "mean_absolute_difference_as_percent_of_the_mean_size": 31.8, "mean_absolute_difference_in_changes_between_members_as_percent_of_their_mean_size": 2.2}}}, {"quantity": "the barrier to uniform reversal by the tetragonal structure, in meV per formula unit", "methods_and_checks": ["DFT, from structures that the learned potential PET-MAD proposed. Each semilocal functional has its own relaxations, and any other method is a single point on those of r²SCAN+rVV10. A barrier is its top over the starting state, so it leaves out the larger climb from any lower structure on the way. Barriers have no measured values. The nearest checks against measurements follow, for r²SCAN+rVV10. The steepest slope of a uniform reversal's energy against its polarisation, on the route where it's least, against the coercive fields along c of (111) HfO2 films with Ce, Y or Zr: 7.7 times as large on 5 values (mark 50%). This missed our marks. Films switch by nuclei and moving walls."], "members": [{"member": "Nb", "r²SCAN+rVV10": 66.7, "r²SCAN": 63.7, "PBEsol": 62.8, "LDA": 60.2, "HSE06": 58.9}, {"member": "Ta", "r²SCAN+rVV10": 69.5, "r²SCAN": 68.0, "PBEsol": 65.1, "LDA": 64.3, "HSE06": 64.5}, {"member": "V", "r²SCAN+rVV10": 25.3, "r²SCAN": 21.9, "PBEsol": 26.0, "LDA": 30.9, "HSE06": 17.1}, {"member": "P", "note": "Its own record lists a doubt. In r²SCAN+rVV10 the band by the tetragonal structure passes through a structure 45 meV per formula unit below both polar states. The barrier that is given counts from the start, and the climb out of that structure is larger.", "r²SCAN+rVV10": 37.9, "r²SCAN": 26.9, "PBEsol": 32.2, "LDA": 28.0, "HSE06": 49.3}], "agreement": {"margin": 2.0, "all methods": {"on_each_member's_sign": {"agree": 4, "disagree": 0}, "on_each_pair's_order": {"agree": 5, "disagree": 1}}, "r²SCAN against r²SCAN+rVV10": {"on_each_member's_sign": {"agree": 4, "disagree": 0}, "on_each_pair's_order": {"agree": 6, "disagree": 0}, "mean_difference": -4.73, "mean_absolute_difference_as_percent_of_the_mean_size": 9.5, "mean_absolute_difference_in_changes_between_members_as_percent_of_their_mean_size": 17.9}, "PBEsol against r²SCAN+rVV10": {"on_each_member's_sign": {"agree": 4, "disagree": 0}, "on_each_pair's_order": {"agree": 6, "disagree": 0}, "mean_difference": -3.33, "mean_absolute_difference_as_percent_of_the_mean_size": 7.4, "mean_absolute_difference_in_changes_between_members_as_percent_of_their_mean_size": 12.2}, "LDA against r²SCAN+rVV10": {"on_each_member's_sign": {"agree": 4, "disagree": 0}, "on_each_pair's_order": {"agree": 5, "disagree": 1}, "mean_difference": -4.0, "mean_absolute_difference_as_percent_of_the_mean_size": 13.6, "mean_absolute_difference_in_changes_between_members_as_percent_of_their_mean_size": 29.6}, "HSE06 against r²SCAN+rVV10": {"on_each_member's_sign": {"agree": 4, "disagree": 0}, "on_each_pair's_order": {"agree": 6, "disagree": 0}, "mean_difference": -2.4, "mean_absolute_difference_as_percent_of_the_mean_size": 16.2, "mean_absolute_difference_in_changes_between_members_as_percent_of_their_mean_size": 38.2}}}, {"quantity": "the barrier to uniform reversal across the cation planes, in meV per formula unit", "methods_and_checks": ["DFT, from structures that the learned potential PET-MAD proposed. Each semilocal functional has its own relaxations, and any other method is a single point on those of r²SCAN+rVV10. A barrier is its top over the starting state, so it leaves out the larger climb from any lower structure on the way. Barriers have no measured values. The nearest checks against measurements follow, for r²SCAN+rVV10. The steepest slope of a uniform reversal's energy against its polarisation, on the route where it's least, against the coercive fields along c of (111) HfO2 films with Ce, Y or Zr: 7.7 times as large on 5 values (mark 50%). This missed our marks. Films switch by nuclei and moving walls."], "members": [{"member": "Nb", "r²SCAN+rVV10": 156.2, "r²SCAN": 169.0, "PBEsol": 157.8, "LDA": 155.3, "HSE06": 185.7}, {"member": "Ta", "r²SCAN+rVV10": 160.4, "r²SCAN": 173.2, "PBEsol": 162.2, "LDA": 159.3, "HSE06": 190.8}, {"member": "V", "r²SCAN+rVV10": 134.5, "r²SCAN": 150.8, "PBEsol": 135.8, "LDA": 127.3, "HSE06": 169.5}, {"member": "P", "note": "Its own record lists a doubt. In LDA the band across the cation planes settled on another way than in r²SCAN+rVV10, so its top (158.8 meV per formula unit) isn't counted as this route's barrier.", "r²SCAN+rVV10": 201.2, "r²SCAN": 214.3, "PBEsol": 188.6, "HSE06": 223.2}], "agreement": {"margin": 2.0, "all methods": {"on_each_member's_sign": {"agree": 4, "disagree": 0}, "on_each_pair's_order": {"agree": 6, "disagree": 0}}, "r²SCAN against r²SCAN+rVV10": {"on_each_member's_sign": {"agree": 4, "disagree": 0}, "on_each_pair's_order": {"agree": 6, "disagree": 0}, "mean_difference": 13.8, "mean_absolute_difference_as_percent_of_the_mean_size": 8.4, "mean_absolute_difference_in_changes_between_members_as_percent_of_their_mean_size": 5.3}, "PBEsol against r²SCAN+rVV10": {"on_each_member's_sign": {"agree": 4, "disagree": 0}, "on_each_pair's_order": {"agree": 6, "disagree": 0}, "mean_difference": -1.97, "mean_absolute_difference_as_percent_of_the_mean_size": 2.7, "mean_absolute_difference_in_changes_between_members_as_percent_of_their_mean_size": 21.3}, "HSE06 against r²SCAN+rVV10": {"on_each_member's_sign": {"agree": 4, "disagree": 0}, "on_each_pair's_order": {"agree": 6, "disagree": 0}, "mean_difference": 29.2, "mean_absolute_difference_as_percent_of_the_mean_size": 17.9, "mean_absolute_difference_in_changes_between_members_as_percent_of_their_mean_size": 19.5}, "LDA against r²SCAN+rVV10": {"on_each_member's_sign": {"agree": 3, "disagree": 0}, "on_each_pair's_order": {"agree": 3, "disagree": 0}, "mean_difference": -3.07, "mean_absolute_difference_as_percent_of_the_mean_size": 2.0, "mean_absolute_difference_in_changes_between_members_as_percent_of_their_mean_size": 24.3}}}, {"quantity": "the barrier on the lowest free path found, in meV per formula unit", "methods_and_checks": ["DFT, from structures that the learned potential PET-MAD proposed. Each semilocal functional has its own relaxations, and any other method is a single point on those of r²SCAN+rVV10. A barrier is its top over the starting state, so it leaves out the larger climb from any lower structure on the way. On a free path the rows of atoms needn't reverse in step, so its barrier depends on the cell's size. The main method is r²SCAN+rVV10. The other methods have only the saddle that is highest in the main one. Barriers have no measured values. The nearest checks against measurements follow, for r²SCAN+rVV10. The steepest slope of a uniform reversal's energy against its polarisation, on the route where it's least, against the coercive fields along c of (111) HfO2 films with Ce, Y or Zr: 7.7 times as large on 5 values (mark 50%). This missed our marks. Films switch by nuclei and moving walls."], "members": [{"member": "Nb", "r²SCAN+rVV10": 57.0, "PBEsol": 55.6, "LDA": 55.1}, {"member": "Ta", "r²SCAN+rVV10": 56.6, "PBEsol": 56.4, "LDA": 56.4}, {"member": "V", "note": "Its own record lists a doubt. On the free path HSE06 has only a point at the r²SCAN+rVV10 top, and is much lower there. Its own top may lie elsewhere on that path and be higher. The free path's top lies at 0.15 eV a cell in PET-MAD and 0.47 in r²SCAN+rVV10, where an atom has moved 0.19 Å from the path. So the search is a poor guide here, and it wasn't tested that this saddle still joins the two states.", "r²SCAN+rVV10": 15.0, "r²SCAN": 12.6, "PBEsol": 16.8, "LDA": 19.3, "HSE06": 6.9}, {"member": "P", "note": "Not every route had a reversed state to search towards. Its own record lists a doubt. In PET-MAD the free path passes through a structure 49 meV per formula unit below both polar states. The barrier that is given counts from the start, and the climb out of that structure is larger.", "r²SCAN+rVV10": 17.2, "r²SCAN": 19.8, "PBEsol": 13.3, "LDA": 10.2, "HSE06": 21.9}]}, {"quantity": "the polarisation that reverses by the tetragonal structure, in μC/cm²", "methods_and_checks": ["DFT, from structures that the learned potential PET-MAD proposed. Each semilocal functional has its own relaxations, and any other method is a single point on those of r²SCAN+rVV10. The nearest checks against measurements follow, for r²SCAN+rVV10. The polarisation by the tetragonal route, against spontaneous ones inferred from Y-doped HfO2 films: 12% off on 3 values (mark 20%). This met our marks. That polarisation, against √3 times the remanent one of (111) HfO2 films with Ce, Y or Zr: 2.1 times as large on 5 values (mark 20%); the changes are 46% off; 2 of 2 go the right way. This missed our marks. A remanent value counts only the part of a film that is polar and switches."], "members": [{"member": "Nb", "r²SCAN+rVV10": 53.8, "r²SCAN": 51.6, "PBEsol": 54.1, "LDA": 56.6}, {"member": "Ta", "r²SCAN+rVV10": 53.5, "r²SCAN": 51.4, "PBEsol": 53.8, "LDA": 56.3}, {"member": "V", "r²SCAN+rVV10": 44.3, "r²SCAN": 39.8, "PBEsol": 45.1, "LDA": 48.6}, {"member": "P", "r²SCAN+rVV10": 39.6, "r²SCAN": 35.9, "PBEsol": 39.8, "LDA": 43.4}], "agreement": {"margin": 0.3, "all methods": {"on_each_member's_sign": {"agree": 4, "disagree": 0}, "on_each_pair's_order": {"agree": 5, "disagree": 0, "too_close_to_tell": 1}}, "r²SCAN against r²SCAN+rVV10": {"on_each_member's_sign": {"agree": 4, "disagree": 0}, "on_each_pair's_order": {"agree": 5, "disagree": 0, "too_close_to_tell": 1}, "mean_difference": -3.12, "mean_absolute_difference_as_percent_of_the_mean_size": 6.5, "mean_absolute_difference_in_changes_between_members_as_percent_of_their_mean_size": 16.8}, "PBEsol against r²SCAN+rVV10": {"on_each_member's_sign": {"agree": 4, "disagree": 0}, "on_each_pair's_order": {"agree": 5, "disagree": 0, "too_close_to_tell": 1}, "mean_difference": 0.4, "mean_absolute_difference_as_percent_of_the_mean_size": 0.8, "mean_absolute_difference_in_changes_between_members_as_percent_of_their_mean_size": 3.5}, "LDA against r²SCAN+rVV10": {"on_each_member's_sign": {"agree": 4, "disagree": 0}, "on_each_pair's_order": {"agree": 5, "disagree": 0, "too_close_to_tell": 1}, "mean_difference": 3.43, "mean_absolute_difference_as_percent_of_the_mean_size": 7.2, "mean_absolute_difference_in_changes_between_members_as_percent_of_their_mean_size": 10.6}}}, {"quantity": "the polarisation that reverses across the cation planes, in μC/cm²", "methods_and_checks": ["DFT, from structures that the learned potential PET-MAD proposed. Each semilocal functional has its own relaxations, and any other method is a single point on those of r²SCAN+rVV10. The nearest checks against measurements follow, for r²SCAN+rVV10. The polarisation by the tetragonal route, against spontaneous ones inferred from Y-doped HfO2 films: 12% off on 3 values (mark 20%). This met our marks. That polarisation, against √3 times the remanent one of (111) HfO2 films with Ce, Y or Zr: 2.1 times as large on 5 values (mark 20%); the changes are 46% off; 2 of 2 go the right way. This missed our marks. A remanent value counts only the part of a film that is polar and switches."], "members": [{"member": "Nb", "r²SCAN+rVV10": 67.7, "r²SCAN": 69.2, "PBEsol": 67.5, "LDA": 67.1}, {"member": "Ta", "r²SCAN+rVV10": 67.9, "r²SCAN": 69.4, "PBEsol": 67.8, "LDA": 67.4}, {"member": "V", "r²SCAN+rVV10": 74.1, "r²SCAN": 80.3, "PBEsol": 73.4, "LDA": 71.5}, {"member": "P", "r²SCAN+rVV10": 82.0, "r²SCAN": 83.6, "PBEsol": 82.0, "LDA": 79.6}], "agreement": {"margin": 0.3, "all methods": {"on_each_member's_sign": {"agree": 4, "disagree": 0}, "on_each_pair's_order": {"agree": 5, "disagree": 0, "too_close_to_tell": 1}}, "r²SCAN against r²SCAN+rVV10": {"on_each_member's_sign": {"agree": 4, "disagree": 0}, "on_each_pair's_order": {"agree": 5, "disagree": 0, "too_close_to_tell": 1}, "mean_difference": 2.7, "mean_absolute_difference_as_percent_of_the_mean_size": 3.7, "mean_absolute_difference_in_changes_between_members_as_percent_of_their_mean_size": 28.9}, "PBEsol against r²SCAN+rVV10": {"on_each_member's_sign": {"agree": 4, "disagree": 0}, "on_each_pair's_order": {"agree": 5, "disagree": 0, "too_close_to_tell": 1}, "mean_difference": -0.25, "mean_absolute_difference_as_percent_of_the_mean_size": 0.3, "mean_absolute_difference_in_changes_between_members_as_percent_of_their_mean_size": 4.5}, "LDA against r²SCAN+rVV10": {"on_each_member's_sign": {"agree": 4, "disagree": 0}, "on_each_pair's_order": {"agree": 5, "disagree": 0, "too_close_to_tell": 1}, "mean_difference": -1.53, "mean_absolute_difference_as_percent_of_the_mean_size": 2.1, "mean_absolute_difference_in_changes_between_members_as_percent_of_their_mean_size": 16.5}}}]}